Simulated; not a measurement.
{"formula": "RbTaN2", "space_group": "I-42d", "property": "effective masses", "method": {"name": "r²SCAN without spin–orbit coupling or phonons, as the bare bands' conductivity masses, averaged over each edge's carriers at 300 K", "program": "The DFT code and BoltzTraP2 26.3.1", "known_error": "In our tests against HSE06 with spin–orbit coupling, r²SCAN's mean masses were 8% off for the electrons of 12 semiconductors and 13% off for the holes of nine, which were mostly too light."}, "notes": ["A carrier's mass is the harmonic mean over directions.", "The distance to the next band is the least at one k-point, among the states within 0.1 eV of the edge.", "Spin–orbit coupling on its heavy atoms can change the masses markedly.", "Coordinates of k are in the reciprocal axes of the conventional cell.", "The remaining notes are on the crystal's structure and ground state.", "The gap in r²SCAN is typically 20 to 30% too narrow, by our tests."], "values": {"electron_mass_mₑ": 0.69, "electron_masses_by_direction_mₑ": {"in the ab plane": 0.6, "along c": 0.95}, "electron_density_of_states_mass_mₑ": 1.1, "effective_density_of_conduction_states_at_300_K_per_cm3": 2.7e+19, "conduction_bottom_at": "near k = (0, 0, 0.33)", "distance_to_the_next_conduction_band_eV": 0.37, "hole_mass_mₑ": 0.91, "hole_masses_by_direction_mₑ": {"in the ab plane": 0.8, "along c": 1.3}, "hole_density_of_states_mass_mₑ": 1.6, "effective_density_of_valence_states_at_300_K_per_cm3": 4.9e+19, "valence_top_at": "Γ", "distance_to_the_next_valence_band_eV": 0.0}, "structure": {"cell": {"a": 6.011, "c": 8.696}, "sites": [["Rb", "4a", 0, 0, 0], ["Ta", "4b", 0, 0, 0.5], ["N", "8d", 0.4105, 0.25, 0.125]], "relaxed_in": "r²SCAN", "starting_structure": "a calculated one from the Alexandria database"}, "ground_state": {"method": "r²SCAN", "program": "dft", "energy_above_hull_meV_per_atom": 0, "magnetic_order": "none"}, "notes_on_the_results": {"notes": ["Two bands meet at the valence top, to within 5 meV."]}, "run_times": {"this_property": ["r²SCAN single point with band energies, 3 runs (8 atoms, 75 k-points): from 28 s (bands at 40 k-points) to 63 s (bands at 162 k-points) on 4 vCPUs (Intel Xeon), summing to 2.0 min.", "r²SCAN single point with band energies, 3 runs (8 atoms, 75 k-points): from 12 s to 28 s (both of those: bands at 320 k-points) on 16 vCPUs (Intel Xeon), summing to 53 s.", "BoltzTraP2, band interpolation and Boltzmann transport (8 atoms, 5 bands, 486 irreducible k-points): 21 s on 4 vCPUs (AMD EPYC).", "Together these used 24 vCPU-minutes."]}}